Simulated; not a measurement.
{"material": "amorphous Al₇₉Hf₁₆Ta₅ oxide", "nominal_atomic_percent": {"Al": 30.04, "Hf": 6.08, "O": 61.98, "Ta": 1.9}, "how_its_cells_were_made": "The learned potential PET-MAD-S 1.6 cooled 6 melts of about 100 atoms (starting temperature 3200 to 3600 K) at 70 to 78 K/ps, with its pressure corrected to DFT's, to 45% of their starting temperature, and then to 300 K in a few ps. VASP, in r²SCAN+rVV10 without spin, then relaxed each glass's atoms and volume at 0 K. Springs kept the hot anions from pairing. So fast a quench leaves more disorder than a real glass has, and the composition may really crystallise or unmix.", "cell": "Number 1 of 6. One cell's values scatter about the glass's.", "atoms_in_the_cell": {"Al": 30, "Hf": 6, "O": 62, "Ta": 2}, "structure": {"method": "A learned potential's quench, last relaxed in r²SCAN+rVV10 by our DFT code.", "cubic_cell_side_angstrom": 10.211, "positions_angstrom": {"Al": [[1.98, 5.32, 4.97], [10.16, 3.24, 5.93], [3.03, 2.83, 5.63], [9.34, 8.49, 6.04], [4.43, 9.47, 1.38], [1.96, 8.24, 0.8], [1.39, 8.4, 3.81], [0.72, 2.97, 2.99], [9.06, 6.68, 0.18], [0.08, 0.23, 2.0], [3.83, 6.58, 2.68], [5.88, 2.36, 5.55], [1.98, 10.19, 7.06], [0.5, 4.18, 0.08], [3.06, 0.7, 4.12], [2.34, 0.8, 9.72], [4.72, 5.14, 6.45], [5.7, 1.5, 2.82], [3.86, 5.67, 9.91], [7.47, 8.76, 1.87], [4.28, 9.42, 8.44], [0.13, 0.7, 5.2], [6.22, 7.68, 9.71], [7.16, 10.07, 4.66], [2.5, 3.92, 8.18], [10.09, 1.88, 8.57], [6.05, 7.98, 6.5], [6.64, 4.82, 9.23], [3.19, 7.7, 5.66], [7.16, 0.43, 7.69]], "Hf": [[9.71, 6.28, 3.0], [3.42, 3.24, 1.57], [4.92, 2.16, 8.77], [9.34, 9.37, 9.31], [8.03, 2.31, 0.78], [1.64, 6.85, 8.18]], "O": [[2.66, 6.75, 4.0], [5.47, 8.07, 8.19], [2.98, 8.61, 7.34], [8.29, 7.17, 1.76], [2.91, 9.14, 4.64], [6.35, 5.27, 7.5], [2.75, 7.03, 9.88], [8.82, 9.96, 5.03], [9.45, 3.15, 9.67], [10.09, 7.58, 4.53], [5.49, 6.14, 3.05], [9.72, 1.9, 1.97], [4.28, 0.42, 2.72], [6.46, 3.17, 9.66], [1.57, 3.83, 6.35], [7.51, 3.9, 1.89], [7.64, 7.33, 6.11], [3.47, 9.43, 10.04], [0.75, 4.73, 3.77], [6.76, 1.54, 4.25], [7.95, 7.87, 9.55], [8.9, 9.66, 1.19], [8.46, 9.41, 7.51], [3.76, 1.65, 0.34], [5.74, 0.28, 8.82], [8.3, 5.48, 9.14], [3.73, 3.89, 9.69], [3.46, 8.13, 1.95], [3.55, 4.53, 5.12], [0.66, 9.41, 6.2], [9.99, 5.46, 1.06], [3.53, 5.31, 1.5], [0.86, 10.16, 3.57], [2.42, 2.33, 3.35], [5.95, 8.69, 0.88], [9.81, 1.82, 6.85], [4.79, 6.94, 5.85], [1.43, 3.48, 1.38], [5.63, 6.04, 10.02], [1.87, 6.6, 6.2], [4.32, 1.73, 5.04], [6.47, 2.0, 7.15], [0.86, 0.17, 8.6], [0.36, 7.74, 9.78], [0.91, 7.76, 2.21], [1.17, 5.01, 8.86], [9.04, 4.49, 6.34], [9.81, 7.07, 7.37], [3.99, 3.2, 7.22], [3.34, 0.74, 8.06], [6.24, 9.7, 6.16], [5.14, 3.19, 2.68], [8.45, 1.01, 9.17], [1.37, 10.11, 0.85], [10.1, 2.35, 4.45], [3.49, 5.58, 7.92], [1.6, 2.47, 8.97], [6.67, 1.08, 1.46], [6.75, 9.06, 3.38], [2.01, 1.22, 5.7], [8.12, 5.47, 3.94], [6.03, 4.1, 5.19]], "Ta": [[8.32, 5.89, 7.2], [6.54, 4.67, 3.37]]}}, "density": {"method": "The volume that VASP's r²SCAN+rVV10 gave after the learned potential's quench.", "known_error": "It was 4% from the measured density (root mean square) in 45 oxide glasses and dense films.", "g_per_cm3": 5.04}, "thermal_conductivity": {"method": "Calculated by the harmonic theory of Allen and Feldman, in r²SCAN+rVV10 without spin, by our plane-wave PAW DFT code. That relaxed the cell's atoms again at its volume, to 0.003 eV/Å, and found its force constants by perturbation theory, at 500 eV and Γ. They were interpolated to 4×4×4 wavevectors, with the long-ranged forces of the Born charges. A mode's diffusivity sums its couplings to the others by the heat flux, and we gave that sum's delta function a Gaussian's standard deviation of 1.4 meV, which is four spacings of the lower half of the modes. The modes have Bose–Einstein statistics, and the structure is frozen at every temperature. Anharmonicity, the long free paths of sound waves, any electrons' heat and a film's interfaces are left out.", "known_error": "It usually reads low, and it failed its check on films. For about 55 bulk oxide glasses at room temperature, it gave a median 0.8 of the measured value, and 0.65 to 1.1 for eight in ten. About a quarter of those were measured as diffusivities, which we multiplied by our own heat capacities. For 19 oxide and nitride films the median was 0.8 too, but that range was 0.5 to 1.6, and it predicted the changes between one laboratory's films no better than assuming none. In–Zn and In–Ga–Zn oxides read 0.45 to 0.75, and no oxide of Hf or Zr could be checked. Other temperatures are nearly unchecked, and the cold values can be much lower still, as Si₃N₄'s was at 100 K.", "at_300_k_w_per_m_k": 1.15, "along_x_y_and_z_at_300_k_w_per_m_k": [1.11, 1.15, 1.18], "by_temperature_w_per_m_k": {"100 K": 0.415, "150 K": 0.67, "200 K": 0.876, "250 K": 1.03, "300 K": 1.15, "400 K": 1.3, "500 K": 1.38, "600 K": 1.44}}, "dielectric_response": {"method": "Perturbation theory in r²SCAN+rVV10 by our DFT code, on a shifted 2×2×2 mesh, with the ions' part from the harmonic modes at Γ. One soft mode can dominate that part in a cell.", "known_error": "These weren't themselves checked against measurements. In 356 oxide cells both constants were a median 2% above those of a method in VASP, whose static constant erred by about 25% against measured oxides. That one was 1.6 to 1.8 times too high for five of nine films with much La or Zr, and only 0.4 to 0.6 of the four highest measured constants, those of Nb₂O₅, SrTa₂O₆, LaLuO₃ and a bismuth borate.", "electronic_dielectric_constant": 3.29, "static_dielectric_constant": 11.7, "mean_born_charges_e": {"Al": 2.91, "Hf": 4.73, "O": -2.03, "Ta": 5.02}}, "run_times": ["r²SCAN+rVV10 relaxation, perturbation theory with a field and Allen–Feldman sums in our DFT code (100 atoms): 444 s on 16 vCPUs (AMD EPYC)."]}